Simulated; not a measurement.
{"formula": "ScAgGa", "space_group": "P6_3/mmc", "property": "optical response and colour of a metal", "method": {"name": "r²SCAN", "program": "dft", "known_error": "In our tests on 21 metals, its reflectance near 633 nm missed the measured one by 4 percentage points in the median, but by 19 to 28 in copper, TiN and AuAl₂, and in an earlier test by 38 in VN."}, "notes": ["The spectrum is that of independent particles, without local fields or spin–orbit coupling. The free electrons' damping isn't calculated, but taken as 0.1 eV. The transitions between bands are smeared by 0.1 eV, and their lifetimes, which would smooth peaks and dips, are left out.", "A reflectance is a flat surface's at normal incidence, and the colour is that of its mirror reflection in daylight. They and ε are means over polarisations. The film is free-standing and has that mean ε, and the sunlight is AM1.5G. The sphere is far smaller than the wavelength, and a value for a range is a mean over photon energy. The dip is the lowest clear local minimum from 390 to 750 nm, and its place is only rough.", "r²SCAN puts the filled d bands of Ag too high, so any transitions from them begin too low, in a true metal by some tenths of an eV. These are the figures of the magnetic order that is given, and can change much with that order. The plasma energy and colour can be far off if the moments are false.", "The lowest plasmon is taken as the first energy at which ε₁ rises through zero with an ε₂ under 2, or under 5 if that zero is sharp. The strongest peak of energy loss can lie far higher. Over 8 eV ε₁ often grazes zero, so the plasmon can be many eV wide, and another zero could have counted. Its energy hasn't been tested against measurement."], "caution": "The crystal's structure or ground state is in some doubt; see the notes after the results.", "structure": {"cell": {"a": 4.467, "c": 6.381}, "sites": [["Sc", "2a", 0, 0, 0], ["Ag", "2c", "1/3", "2/3", 0.25], ["Ga", "2d", "1/3", "2/3", 0.75]], "relaxed_in": "r²SCAN", "starting_structure": "a calculated one from the Alexandria database"}, "values": {"unscreened_plasma_energy_of_free_electrons_eV": 5.3, "least_unscreened_plasma_energy_over_polarisations_eV": 4.27, "polarisation_of_plasmon_and_onset": "along c", "lowest_plasmon_eV": 12.77, "interband_onset_eV": null, "reflectance_percent": {"450 nm": 41, "550 nm": 47, "633 nm": 57, "650 nm": 58}, "permittivity_at_633_nm": {"ε1": -5.7, "ε2": 14}, "dip_in_reflectance": {"wavelength_nm": 470, "reflectance_percent": 40}, "interband_ε2": {"0.5 eV": 15, "0.75 eV": 5.5, "1 eV": 11, "1.25 eV": 26, "1.5 eV": 21, "2 eV": 13, "3 eV": 11, "5 eV": 8.7}, "plasmonic_quality_−ε1/ε2_at_633_nm": 0.39, "colour_CIELAB": {"L*": 75, "a*": 6, "b*": 8, "C*": 10}, "sunlight_absorbed_by_an_opaque_piece_percent": 43, "daylight_through_a_10_nm_film_percent": 37, "width_of_hyperbolic_range_eV": 0.0, "absorption_of_a_small_sphere_in_water_um2_per_um3": {"400 to 700 nm": 20, "700 to 1350 nm": 5.7}, "mean_interband_ε2_from_800_to_2500_nm": 15}, "ground_state": {"method": "r²SCAN", "program": "dft", "energy_above_hull_meV_per_atom": 28, "magnetic_order": "ferromagnetic", "kind_of_order_is_decided_in_this_method": false}, "notes_on_the_results": {"notes": ["The free electrons' plasma energy is 5.30 eV (4.3 across c and 6.9 along c). The plasmon is given for light polarised along c, where the crystal conducts best. That polarisation's ε₁ first rises through zero at 3.47 eV, but with an ε₂ of 7.1 that is too damped to count as a plasmon. The lowest zero that is sharp, or has little loss, is the plasmon at 12.77 eV.", "Up to 8 eV, the mean ε₂ of the transitions between bands has local peaks of 26 at 1.3 eV and 12 at 3.4 eV. For light polarised along c, the ε₂ of the transitions between bands is already over 1 at 0.3 eV, the lowest energy that is looked at, so no onset is given. A clear window, in which it stays under 1 just above the plasmon, is looked for only where the plasmon lies under 5 eV.", "At 633 nm, by axis, ε is −3.8 + 14i across c and −9.5 + 16i along c. Depending on the polarisation, it reflects 54% across c and 64% along c, a contrast of 11 points by the unrounded values.", "The absorption of a small sphere of it in water has no strong, clear peak between 0.5 and 5 eV, but rises to 62 μm² per μm³ by 5 eV. The sphere's plasmon needs ε₁ near −3.5 and a small ε₂.", "From 2.20 eV to 3.47 eV, ε₁ is negative for one polarisation and positive for another, and that is the widest of several such stretches. But to count as hyperbolic it has to be larger in size than ε₂ in both, and no such range is 0.05 eV wide. Within that stretch it comes nearest at 2.56 eV, where ε is 3.5 + 9.8i across c and −3.2 + 9.1i along c.", "The remaining notes are on the crystal's structure and ground state.", "The crystal lies 28 meV per atom above another structure of this formula, one built by analogy with a form of CeAgGa, in space group Imm2.", "The magnetic order is undecided, since the lowest states are too close to rank with confidence. DFT often gives a metal weak moments that the real one lacks, so this one's may not be real."]}, "run_times": {"this_property": ["r²SCAN single point with independent-particle optics (6 atoms, 968 k-points, 88 bands, k·p interpolation between the k-points, spin-polarised): 2.7 min on 4 vCPUs (Intel Xeon)."]}}